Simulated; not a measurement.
{"formula": "Hf4Nb2In3C3", "space_group": "C2/c", "property": "Bader charges", "method": {"name": "r²SCAN, with Bader's analysis of the density", "program": "our DFT code", "known_error": "In our tests on over 100 crystals, our DFT code's and VASP's mean charges of an element differed by 0.01 e in the median, and by about 0.3 e at most, in perchlorates, where our DFT code's match a calculation with all the electrons."}, "notes": ["A Bader charge is not an oxidation state: in a salt it's usually smaller, and in an alloy it also counts how the atoms share the space.", "Our own script averages the atoms' charges, and gives any maximum of the density on a bond between two like atoms of a non-metal or metalloid to those atoms.", "Electrons between the atoms, as in an electride, count as an atom's unless the density has a maximum there.", "The values leave out spin–orbit coupling."], "structure": {"cell": {"a": 9.796, "b": 5.661, "c": 14.994, "beta": 102.56}, "sites": [["Hf", "8f", 0.1119, 0.0804, 0.0854], ["Hf", "8f", 0.2201, 0.0847, 0.4145], ["Nb", "8f", 0.0586, 0.4157, 0.922], ["In", "4e", 0, 0.9022, 0.25], ["In", "8f", 0.1595, 0.4234, 0.2492], ["C", "4c", 0.25, 0.25, 0], ["C", "8f", 0.0829, 0.2509, 0.5]], "relaxed_in": "r²SCAN", "starting_structure": "a calculated one from the Open Quantum Materials Database"}, "values": {"mean_charges_e": {"Hf": 1.62, "Nb": 1.2, "In": -0.81, "C": -2.15}, "mean_basin_volumes_Å3": {"Hf": 14.0, "Nb": 15.0, "In": 25.8, "C": 13.2}}, "ground_state": {"method": "r²SCAN", "program": "our DFT code", "energy_above_hull_meV_per_atom": 0, "magnetic_order": "none"}, "run_times": {"this_property": ["Our DFT code, r²SCAN single point with Bader charges (24 atoms, 225 k-points): 91 s on 16 vCPUs (Intel Xeon)."]}}